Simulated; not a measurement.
{"formula": "LaYAg", "space_group": "Cmcm", "property": "orbital make-up of the electronic states", "method": {"name": "r²SCAN, with Löwdin's projections of the states", "program": "our DFT code", "known_error": "In our tests on 61 crystals, our DFT code and VASP agreed within 0.05 eV on a centre and 1 point on a share nine times in ten, but another choice of orbitals often changes a share by 10 to 60% of itself, and typically moves a centre by 0.1 eV, or by 0.3 for an early metal's d and 0.7 for a metal's p."}, "notes": ["Our DFT code projects the states on free atoms' orbitals, made orthogonal by Löwdin's method, and our own script averages over energy, so counts and shares are approximate.", "A shell's centre is the mean energy of the middle 80% of its filled states, over all its element's atoms, and its marks are the means around their 10% and 90% points. Its count includes its share of the bonds, so a formally empty shell has one too.", "Energies are from the Fermi level, and states are counted down to −12 eV, or −17 for La 5d and Y 4d. A shell may have gaps between its marks, so its centre is a mean and needn't be a level. Weight in a distant band can pull a mark far out, and the centre too.", "Densities of states are of both spins, and are converged to about 5%, except beside narrow peaks and in dips. Those at the Fermi level are averaged over about 0.1 eV, so beside a steep edge they take in its tail.", "The rest of the states lies in shells that aren't named, such as most elements' outer s, or in no orbital, as between the atoms. Most metals' empty p shells aren't projected on, so their neighbours' counts and shares take in part of that weight.", "The d shells of La and Y are wide enough to take in part of the neighbours' states, so their weight in the filled states and at the Fermi level can be too high.", "The f shell of La is empty in the free atom, so its count is mixed in from other states, and its weight in the filled states and at the Fermi level depends much on the projection."], "structure": {"cell": {"a": 3.755, "b": 17.093, "c": 5.511}, "sites": [["La", "4c", 0, 0.0768, 0.25], ["Y", "4c", 0, 0.7741, 0.25], ["Ag", "4c", 0, 0.4115, 0.25]], "relaxed_in": "r²SCAN", "starting_structure": "a calculated one from the Alexandria database"}, "values": {"filled_shells": {"La 5d": {"electrons_per_atom": 2.3, "centre_eV": -1.34, "lower_mark_eV": -4.1, "upper_mark_eV": -0.2}, "La 4f": {"electrons_per_atom": 0.1, "centre_eV": -1.13, "lower_mark_eV": -4.7, "upper_mark_eV": -0.1}, "Y 4d": {"electrons_per_atom": 2.1, "centre_eV": -0.91, "lower_mark_eV": -3.2, "upper_mark_eV": -0.2}, "Ag 4d": {"electrons_per_atom": 9.7, "centre_eV": -5.04, "lower_mark_eV": -5.2, "upper_mark_eV": -4.8}}, "states_at_the_fermi_level_per_eV_per_atom": 0.94, "mean_states_per_eV_per_atom_in_ranges_from_the_fermi_level": {"−1.5 to 0 eV": 0.89, "−0.3 to 0 eV": 1.08, "0 to 0.3 eV": 1.05, "0 to 1.5 eV": 1.21}, "shares_at_the_fermi_level_percent": {"La 5d": 43, "Y 4d": 36, "La 4f": 4, "Ag 4d": 2, "the rest": 15}, "states_at_the_fermi_level_per_eV_per_atom_of_its_element": {"La 5d": 1.22, "La 4f": 0.11, "Y 4d": 1.02, "Ag 4d": 0.062}}, "ground_state": {"method": "r²SCAN", "program": "our DFT code", "energy_above_hull_meV_per_atom": 53, "magnetic_order": "none"}, "notes_on_the_results": {"notes": ["Within 1.5 eV of the Fermi level the density of states, per eV and atom and averaged over about 0.1 eV, is highest (2.47) at the upper end of that range. Within 1.5 eV of the Fermi level it is lowest (0.43) at the lower end of that range."]}, "run_times": {"this_property": ["Our DFT code, r²SCAN single point with density of states (6 atoms, 700 k-points, 3,888-point k-mesh for the density of states): 36 s on 16 vCPUs (AMD EPYC)."]}}